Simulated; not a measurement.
{"formula": "Sr2MgSi2O7", "space_group": "P-42_1m", "property": "the band gap in LAK, TASK, mTASK or HLE17, semilocal stand-ins for a hybrid", "method": {"name": "a meta-GGA made for gaps, starting from the crystal as relaxed in r²SCAN", "program": "VASP 6.6.1", "settings": {"functional": "HLE17"}, "run_in": "HLE17", "in_general": "Each meta-GGA is self-consistent on the ground state's structure and magnetic order, without spin–orbit coupling. Against measured gaps, our mean signed errors for s–p semiconductors and for insulators over 4.5 eV were: TASK +0.1 and −0.5 eV, mTASK +0.4 and +0.5, LAK −0.2 and −2.4, HLE17 −0.3 and −1.7, and r²SCAN −0.6 and −2.5. All were low for oxides with empty d shells, and TASK averaged −0.7 in oxides and fluorides. VASP gives the levels, and our own scripts find the band edges. Any check in GPAW calls Libxc through a wrapper of our own for LAK and HLE17, and makes some of its PAW files afresh.", "caveats": ["HLE17's authors scaled its exchange and correlation empirically, partly to match semiconductors' measured band gaps, and this crystal may have been among those used."]}, "structure": {"cell": {"a": 8.013, "c": 5.163}, "sites": [["Sr", "4e", 0.1653, 0.6653, 0.492], ["Mg", "2a", 0, 0, 0], ["Si", "4e", 0.3613, 0.8613, 0.0561], ["O", "2c", 0, 0.5, 0.8369], ["O", "4e", 0.3601, 0.8601, 0.7454], ["O", "8f", 0.0794, 0.1899, 0.8019]], "relaxed_in": "r²SCAN", "starting_structure": "a measured one from the Crystallography Open Database"}, "values": {"band_gap_in_HLE17_in_eV": 6.11, "excess_of_the_least_direct_gap_over_the_band_gap_in_HLE17_in_eV": 0.3}, "notes_on_the_results": {"notes": ["Band gap in HLE17, by VASP, on the structure that r²SCAN gave: 6.11 eV, indirect, from Z to Γ. The least direct gap is 6.41 eV, at Γ.", "Band gap in r²SCAN itself, by our DFT code in the ground state: 5.26 eV, indirect, from Z to Γ."]}, "run_times": {"this_calculation": ["VASP, HLE17 ground state and band-edge search (24 atoms, 24 k-points): 6.5 min on 16 vCPUs (AMD EPYC)."]}}